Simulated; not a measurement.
{"subject": "Diffusion of one Co adatom on Ta(110) with Zr in a quarter of its top layer", "series": ["Adatoms on Ta(110) with Zr in a quarter of its top layer, in which the adatom changes", "Co adatoms on Ta(110), with a solute in a quarter of its top layer, in which the solute changes"], "method": {"r²SCAN+rVV10": "Plane-wave PAW in the DFT code, with a cutoff of 510 eV (the middle of a smooth one), 3 × 3 k-points centred on Γ, Gaussian smearing of 0.15 eV extrapolated to zero, and a dipole correction. Spin is collinear, with a free moment. Each site and saddle is converged to 0.03 eV/Å on DFT's own forces, and each saddle's DFT curvature along its path is negative or nearly zero, unless a doubt says otherwise. Forces had an SCF tolerance of 1e-6 eV an atom, which is looser than the default. Each energy had the default, and the program's search for lower electronic states. In a magnetic slab that search keeps the order of the slab's moments.", "PBEsol": "Converged in the same way at its own lattice constant (-0.4%), with a cutoff of 420 eV. Its points began at r²SCAN+rVV10's, and it had no search of its own for other sites or paths.", "RPBE": "Converged in the same way at its own lattice constant (+1.4%), with a cutoff of 420 eV. Its points began at r²SCAN+rVV10's, and it had no search of its own for other sites or paths.", "search": "The learned potential PET-OMat-S v1.0.0, corrected to this case's 27 r²SCAN+rVV10 points, proposed the structures. From 13 unlike places it found 2 sites and traced 4 paths between sites, and 2 exchanges with one surface atom, of which DFT followed the lowest if it came within about 0.6 eV of the hops. Every energy here is DFT's, but which sites a saddle joins, and the stability of each point in other directions, rest on that corrected potential. An exchange that DFT didn't follow can still end far below the adatom's lowest site.", "left_out": "The energies have no zero-point or thermal part, and no spin–orbit coupling. The cell is neutral, and the surface has no defects but those named."}, "known_errors": ["No measurement on a strained, capped, alloyed or partly covered metal was compared. Against 87 measured barriers on flat faces, mostly of metals, r²SCAN+rVV10's median error is 26% (0.08 eV), more often too high than too low, which misses our mark of 20%. Between cases that share an adatom or a substrate and differ by over 0.1 eV, it has the right order in 169 of 186 pairs, with a mean error of 47% of the mean difference. The measurements have errors too, and those of different laboratories sometimes differ severalfold. On the 67 that all three have, the median errors are 25% in r²SCAN+rVV10, 26% in PBEsol and 19% in RPBE.", "Against 26 measured adsorption energies of metal atoms, nearly all on metals, r²SCAN+rVV10's median error is 26% (0.53 eV; always guessing the measured median gives 15%), and it binds too strongly in 21. That misses our mark of 10%.", "A harder search from other starts, begun on another potential, was made for 24 random cases of this sort. It changed none of 31 barriers by over 0.03 eV, and 2 more had a value in only one of the searches. Rearranged structures are only met by chance, and it met one over 0.1 eV below the usual search's lowest in 1 of those cases. In one its lowest site was 1.6 eV (20%) higher.", "In 15 random cases on flat metals, two more layers with a finer k-mesh and more vacuum changed barriers by a mean of 0.01 eV (2% of their mean size) and at most 0.03 eV, and adsorption energies by a mean of 0.04 eV (1% or less of their mean size) and at most 0.14 eV. In 1 case the larger cell gave no barrier. In one more the two cells' lowest sites were unlike structures, 2.8 eV apart.", "In 11 random cases on flat metals, a wider cell changed barriers by a mean of 0.01 eV (3% of their mean size) and at most 0.07 eV, and adsorption energies by a mean of 0.04 eV (1% of their mean size) and at most 0.11 eV. In one more the two cells' lowest sites were unlike structures, 1.1 eV apart."], "meanings": "An adsorption energy is from the clean slab and the free atom, and is negative where the atom binds. A barrier for hopping is the highest saddle on the lowest route that was found from the adatom's lowest site to a copy of it, less that site's energy. A structure counts as rearranged, and not as a site, if an atom of the slab has left its place, or if the adatom lies over 2 Å below where it would touch the slab from above (by covalent radii).", "doubts": ["Some of these results are doubtful; see the notes after them."], "energies_eV": {"barrier for hopping, in the easiest direction": {"r²SCAN+rVV10": 1.014, "PBEsol": 1.086, "RPBE": 1.009}, "adsorption energy": {"r²SCAN+rVV10": -4.789, "PBEsol": -5.712, "RPBE": -4.507}}, "agreement_between_methods": ["The barrier for hopping spans 0.077 eV among these 3 methods, or 7% of their mean size.", "The adsorption energy spans 1.205 eV among these 3 methods, or 24% of their mean size.", "They agree on the sign of each energy that more than one of them gives."], "rates_per_second": {"about": "At 25, 100, 250 and 400 °C, for crossing one copy of that saddle from the site that its barrier counts from, by transition-state theory with no tunnelling or recrossing. Every method takes r²SCAN+rVV10's prefactors, which treat the adatom alone, on a held slab, as a quantum harmonic oscillator. The prefactors haven't been checked against measurements, and an error of 0.1 eV in a barrier changes a rate 49-fold at 25 °C and 5.6-fold at 400 °C.", "hopping, in the easiest direction": {"prefactor": "4.4e12, 4.3e12, 4.3e12, 4.3e12 (from vibrations of 3.0, 4.2 and 5.5 THz at the site, and 3.2 and 5.1 THz across the saddle)", "r²SCAN+rVV10": "3.2e-5, 8.8e-2, 7.3e2, 1.1e5", "PBEsol": "1.9e-6, 9.3e-3, 1.5e2, 3.2e4", "RPBE": "3.8e-5, 1.0e-1, 8.2e2, 1.2e5", "fastest_over_slowest": "20, 11, 5.5, 3.8"}}, "routes_in_r²SCAN+rVV10": {"barrier for hopping, in the easiest direction": "Routes of this height span the whole plane. On the corrected potential one of them has 2 moves, of 3.3 and 2.4 Å, and advances by (5.7, 0.0) Å."}, "sites_and_saddles_in_r²SCAN+rVV10": {"lowest site": {"place": "0.4 Å from a long bridge (the lattice's own site)", "nearest_neighbours_A": "2 Ta at 2.47, 1 Ta at 2.55, 1 Zr at 3.00", "height_over_the_clean_slab's_outermost_atom_A": 1.41, "most_displaced_atom_of_the_slab": "Ta, by 0.07 Å", "adatom's_Bader_charge_e": -0.7, "adatom's_Hirshfeld_moment_muB": -1.65, "cell's_moment_muB": 0.32, "change_in_the_work_function_eV": -0.16, "atoms_around_the_adatom_A": "Co 0.00 0.00 0.00; Ta 0.68 1.62 -1.73; Ta -1.30 -1.18 -1.73; Ta 1.58 -1.12 -1.65; Zr -2.18 1.54 -1.37; Ta -0.31 0.22 -3.96; Zr 3.51 1.52 -1.36; Zr -0.26 -3.81 -1.36"}, "saddle of the hop": {"energy_over_the_lowest_site_eV": 1.014, "place": "0.4 Å from a short bridge", "nearest_neighbours_A": "1 Ta at 2.36, 1 Zr at 2.59", "height_over_the_clean_slab's_outermost_atom_A": 1.68, "most_displaced_atom_of_the_slab": "Ta, by 0.16 Å", "adatom's_Bader_charge_e": -0.48, "adatom's_Hirshfeld_moment_muB": 1.88, "cell's_moment_muB": 1.42, "change_in_the_work_function_eV": -0.19, "adatom's_rough_share_of_the_motion_along_the_path": 0.91, "atoms_around_the_adatom_A": "Co 0.00 0.00 0.00; Ta 0.41 -1.03 -2.08; Zr -0.62 1.77 -1.78; Ta -2.40 -0.91 -1.87; Ta 2.20 1.66 -1.88; Ta 3.28 -0.97 -1.95"}, "other site 1": {"energy_over_the_lowest_site_eV": 0.514, "place": "0.2 Å from a long bridge (the lattice's own site)", "nearest_neighbours_A": "1 Ta at 2.43, 1 Zr at 2.60, 1 Ta at 2.80, 1 Ta at 2.81", "height_over_the_clean_slab's_outermost_atom_A": 1.5, "most_displaced_atom_of_the_slab": "Zr, by 0.20 Å", "adatom's_Bader_charge_e": -0.59, "adatom's_Hirshfeld_moment_muB": 1.76, "cell's_moment_muB": 1.27, "change_in_the_work_function_eV": -0.16, "atoms_around_the_adatom_A": "Co 0.00 0.00 0.00; Ta 0.91 1.28 -1.85; Zr -1.18 -1.68 -1.59; Ta -1.92 1.10 -1.72; Ta 1.68 -1.45 -1.72; Ta -0.12 -0.18 -4.03"}}, "clean_surface": {"work_function_eV": {"r²SCAN+rVV10": 4.65, "PBEsol": 4.61, "RPBE": 4.34}, "top_layer's_d_band_centre_from_the_Fermi_level_eV": {"r²SCAN+rVV10": {"Ta": 1.26, "Zr": 1.73}}, "largest_Hirshfeld_moment_of_an_atom_muB": {"r²SCAN+rVV10": 0.16, "PBEsol": 0.0, "RPBE": 0.0}}, "free_atom": {"moment_muB": {"r²SCAN+rVV10": 3.0, "PBEsol": 3.0, "RPBE": 3.0}}, "notes_on_the_results": {"doubts": ["The methods give the adatom unlike spins at its lowest site, with 1.6 μB in r²SCAN+rVV10, 0.0 μB in PBEsol and 0.3 μB in RPBE.", "The clean slab is magnetic in r²SCAN+rVV10 (up to 0.16 μB on an atom), but not in PBEsol and RPBE. That magnetism may be an error of the functional, which its values then carry."]}, "run_times": ["r²SCAN+rVV10 relaxation of a bulk metal in the DFT code (1 atoms): 12 s on 8 vCPUs (AMD EPYC).", "r²SCAN+rVV10 relaxation of a clean slab (64 atoms): 1,816 s on 16 vCPUs (AMD EPYC).", "search for sites and paths on the learned potential PET-OMat-S v1.0.0 (65 atoms): 88 s on 8 vCPUs (Intel Xeon).", "r²SCAN+rVV10 single points that steer the search in the DFT code, 8 runs (65 atoms): 25 to 64 s each on one H100.", "search for sites and paths on the learned potential PET-OMat-S v1.0.0, corrected to the DFT points so far, 3 runs (65 atoms): 167 to 200 s each on 8 vCPUs (Intel Xeon).", "r²SCAN+rVV10 points that settle a minimum, and its search for lower states, in the DFT code, 2 runs (65 atoms): 86 to 87 s each on one H100.", "r²SCAN+rVV10 points that settle a saddle, and its search for lower states, in the DFT code (65 atoms): 144 s on one H100.", "r²SCAN+rVV10 single point of a clean slab, with the search for lower states, in the DFT code (64 atoms): 98 s on one H100.", "r²SCAN+rVV10 states of a free atom in the DFT code (1 atoms): 152 s on 8 vCPUs (AMD EPYC).", "r²SCAN+rVV10 single points for the adatom's vibrations in the DFT code, 2 runs (65 atoms): 79 to 85 s each on one H100.", "PBEsol relaxation of a bulk metal in the DFT code (1 atoms): 8 s on 8 vCPUs (AMD EPYC).", "PBEsol relaxation of a clean slab, 2 runs (64 atoms): 82 to 1,197 s each on 16 vCPUs (AMD EPYC 9755, Intel Xeon).", "PBEsol single point of a clean slab, with the search for lower states, in the DFT code (64 atoms): 969 s on 16 vCPUs (AMD EPYC 9755).", "PBEsol states of a free atom in the DFT code (1 atoms): 26 s on 8 vCPUs (AMD EPYC).", "PBEsol points that settle a minimum, and its search for lower states, in the DFT code (65 atoms): 54 s on one H100.", "PBEsol points that settle a saddle, and its search for lower states, in the DFT code (65 atoms): 76 s on one H100.", "RPBE relaxation of a bulk metal in the DFT code (1 atoms): 9 s on 8 vCPUs (AMD EPYC).", "RPBE relaxation of a clean slab, 2 runs (64 atoms): 59 to 1,533 s each on 16 vCPUs (AMD EPYC 9755, Intel Xeon 6975P-C).", "RPBE single point of a clean slab, with the search for lower states, in the DFT code (64 atoms): 1,352 s on 16 vCPUs (AMD EPYC 9755).", "RPBE states of a free atom in the DFT code (1 atoms): 30 s on 8 vCPUs (AMD EPYC).", "RPBE points that settle a minimum, and its search for lower states, in the DFT code (65 atoms): 71 s on one H100.", "RPBE points that settle a saddle, and its search for lower states, in the DFT code (65 atoms): 56 s on one H100."]}